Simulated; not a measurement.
{"formula": "VNiAl2", "space_group": "P4/mmm", "property": "electric field gradients and quadrupole couplings", "method": {"name": "r²SCAN", "program": "our DFT code", "known_error": "In our tests on 74 crystals, none a known magnet or with a U, 83 quadrupole couplings lay typically 10% from the measured ones, but small ones can be far off, and in four salts with nearly degenerate d orbitals Fe's Mössbauer splittings were mostly 1.6 to 3 times too large."}, "notes": ["The gradients are for atoms at rest. Vzz is the tensor's principal value of largest size. A coupling is the size of eQVzz/h, for the isotope's tabulated quadrupole moment Q (Stone, IAEA, INDC(NDS)-0833, 2021).", "The gradient at Ni is less sure than the known error says. In our repeats of gradients over 0.3 × 10²¹ V/m² that passed our other checks, our DFT code's and VASP's sizes differed by over a quarter at 17 of 48 sites of Ni and 12 of 44 of Ir, against 4% of all others.", "The gradients are those of the magnetic state, whose order, uneven filling of the orbitals or slight distortion can give a site a gradient or an asymmetry that the structure's symmetry forbids. Where it makes a site's atoms differ, the largest is given. An NQR line leaves out the hyperfine field of that order, which would split it.", "The remaining notes are on the crystal's structure and ground state.", "r²SCAN can give a metal moments that are too large, or that the real one lacks, and can choose the wrong order."], "caution": "Some of these results are doubtful; see the notes after them.", "values": {"sites": {"V": {"Vzz_1e21_V_per_m2": -0.66, "asymmetry": 0.0, "isotope": "51V", "quadrupole_coupling_size_MHz": 0.829, "highest_NQR_line_MHz": 0.178}, "Ni": {"Vzz_1e21_V_per_m2": 3.18, "asymmetry": 0.0, "isotope": "61Ni", "quadrupole_coupling_size_MHz": 12.5, "highest_NQR_line_MHz": 6.24}, "Al": {"Vzz_1e21_V_per_m2": 1.18, "asymmetry": 0.9, "Vzz_axis": "at right angles to c", "isotope": "27Al", "quadrupole_coupling_size_MHz": 4.18, "highest_NQR_line_MHz": 1.13}}}, "structure": {"cell": {"a": 3.99, "c": 3.331}, "sites": [["V", "1a", 0, 0, 0], ["Ni", "1c", 0.5, 0.5, 0], ["Al", "2e", 0, 0.5, 0.5]], "relaxed_in": "r²SCAN", "starting_structure": "a calculated one from the Alexandria database"}, "ground_state": {"method": "r²SCAN", "program": "our DFT code", "energy_above_hull_meV_per_atom": 89, "magnetic_order": "antiferromagnetic"}, "notes_on_the_results": {"notes": ["By Löwdin's projections, Al's p orbital along the axis of Vzz holds 0.78 electrons, and the two across it 0.83 each on average. These counts move charge from anions to cations, so they compare only between sites with like neighbours, and to about 0.03 electron. In our tests an imbalance of under 0.2 electron followed the gradient poorly.", "At V and Ni, a coarser mesh of k-points may change the gradient by up to a quarter, or by 0.04 × 10²¹ V/m² where it is small.", "Where the asymmetry is near 1, Vzz's sign and axis say little.", "The remaining notes are on the crystal's structure and ground state.", "Another structure of this formula, one built by analogy with a form of MnNiAl₂, in space group P4/mmm too but with its atoms arranged differently, lies 77 meV per atom below the crystal."]}, "run_times": {"this_property": ["Our DFT code, r²SCAN single point with electric field gradients, 2 runs (8 atoms, spin-polarised): 26 s (1,664 k-points) and 54 s (3,744 k-points) on 16 vCPUs (Intel Xeon).", "Our DFT code, r²SCAN single point (8 atoms, 882 k-points, spin-polarised): 77 s on 4 vCPUs (Intel Xeon).", "Together these used 26 vCPU-minutes."]}}